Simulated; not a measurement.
{"formula": "CoPd2Cu", "space_group": "P4/mmm", "property": "relaxed structure and formation energy", "method": {"name": "r²SCAN", "program": "dft", "known_error": "On magnetic metals in our tests, it missed measured formation enthalpies by 0.08 eV per atom and volumes by 2% on average. Its competing phases and elements may have used any of our builds. Put on one zero, their energies agreed within 0.13 meV per atom in nine of ten, but about one magnetic run in fifty ended in another state."}, "notes": ["A learned potential took the relaxation's first steps, and DFT finished it. No distortion of lower symmetry was looked for, except any that an order of spins or orbitals brings, so the crystal may be unstable against one.", "The hull is built from a list of measured and predicted phases of these elements, in the same method. Most of those were relaxed by a learned potential and then loosely by DFT, which in a few left the potential's cell as it was.", "In our tests the cohesive energies of 22 transition metals missed by 0.4 eV per atom on average, and a compound carries its elements' errors in proportion.", "The states at the Fermi level are averaged over about 0.1 eV.", "The formation energy is relative to ferromagnetic fcc Co (lower in r²SCAN than its usual form), fcc Pd (ferromagnetic in r²SCAN, unlike the real metal; the moments lower that metal by about 10 meV per Pd atom) and fcc Cu.", "r²SCAN puts the magnetic metals Cr, Fe and Co too low in energy beside many of their compounds, so one that has been made can seem unstable, most of all where that element is among its competing phases. In our tests, the formation energies of CoSb, Co₂P, Zr₂Co, HfCo₂, FeGe, FeSi and Cr₃Si lay about 0.1 to 0.2 eV per atom above measured ones, but those of Pt's alloys with Cr or Fe (CrPt₃, FePt, FePt₃ and Fe₃Pt) lay about as far below.", "r²SCAN can give a metal moments that are too large, or that the real one lacks, and can choose the wrong order."], "values": {"formation_energy_eV_per_atom": -0.027, "energy_above_hull_meV_per_atom": 44, "cohesive_energy_eV_per_atom": 4.23, "band_gap_eV": 0.0, "states_at_fermi_level_per_eV_per_atom": 0.79, "unenhanced_sommerfeld_coefficient_mJ_per_K2_per_mol_of_atoms": 1.87, "density_g_per_cm3": 10.54, "volume_Å3_per_atom": 13.2, "magnetic_order": "ferromagnetic", "kind_of_order_is_decided_in_this_method": true, "net_moment_μB_per_formula_unit": 2.57, "dimensions_of_bonding": 3, "is_polar": false, "nearest_neighbours_Å": {"Co–Pd": 2.62, "Pd–Cu": 2.64}, "neighbours": {"Co": "8 Pd at 2.62 Å and 4 Co at 2.71 Å [cuboctahedron]", "Pd": "4 Co at 2.62 Å, 4 Cu at 2.64 Å and 4 Pd at 2.71 Å [cuboctahedron]", "Cu": "8 Pd at 2.64 Å and 4 Cu at 2.71 Å [cuboctahedron]"}, "shortest_distances_of_other_pairs_Å": {"Co–Cu": 3.59}, "lowest_mixture_of_other_formulas": [{"formula": "PdCu", "space_group": "Pm-3m", "share_of_atoms": 0.5, "formation_energy_eV_per_atom": -0.124, "structure_is_from": "the Materials Project"}, {"formula": "CoPd2", "space_group": "I4/mmm", "share_of_atoms": 0.375, "formation_energy_eV_per_atom": -0.025, "structure_is_from": "Alexandria"}, {"formula": "Co", "share_of_atoms": 0.125}], "energy_above_that_mixture_meV_per_atom": 44}, "structure": {"cell": {"a": 2.712, "c": 7.18}, "sites": [["Co", "1a", 0, 0, 0], ["Pd", "2h", 0.5, 0.5, 0.2482], ["Cu", "1b", 0, 0, 0.5]], "relaxed_in": "r²SCAN", "before_relaxation": {"source": "a calculated one from the Alexandria database", "space_group": "P4/mmm", "cell": {"a": 2.756, "c": 7.173}, "sites": [["Co", "1a", 0, 0, 0], ["Pd", "2h", 0.5, 0.5, 0.2456], ["Cu", "1b", 0, 0, 0.5]]}}, "notes_on_the_results": {"notes": ["Another structure of this formula, one built by analogy with a form of MnPd₂Cu, in space group Fm-3m, lies 28 meV per atom below the crystal. That structure has a formation energy of −0.054 eV per atom and 13.4 Å³ per atom, and is listed with 4 atoms in its primitive cell. On its own mesh of k-points, that structure's gap is zero in r²SCAN."]}, "run_times": {"relaxation_and_ground_state": ["The learned potential PET-OMat, first guess at the structure, which DFT may not use (4 atoms): 8 s on 4 vCPUs (AMD EPYC).", "r²SCAN single point, 13 runs: from 6 s (4 atoms, 588 k-points, light settings) to 47 s (16 atoms, 162 k-points, spin-polarised, light settings) on 4 vCPUs (AMD EPYC), summing to 3.4 min.", "r²SCAN single point, 3 runs (16 atoms, spin-polarised, light settings): from 19 s (150 k-points) to 34 s (320 k-points) on 16 vCPUs (AMD EPYC), summing to 74 s.", "r²SCAN relaxation (4 atoms, 726 k-points, spin-polarised, 6 steps): 17 s on 4 vCPUs (AMD EPYC).", "r²SCAN relaxation, 3 runs (spin-polarised, 7 steps): from 21 s (8 atoms, 360 k-points) to 25 s (4 atoms, 4,624 k-points) on 16 vCPUs (AMD EPYC), summing to 70 s.", "r²SCAN single point (8 atoms, 324 k-points, spin-polarised, light settings): 24 s on 4 vCPUs (AMD EPYC).", "r²SCAN single point, 2 runs (spin-polarised): 44 s (8 atoms, 2,312 k-points) and 76 s (16 atoms, 1,156 k-points) on 16 vCPUs (AMD EPYC).", "r²SCAN relaxation, 2 runs (8 atoms, spin-polarised, 7 steps): 61 s (392 k-points) and 4.9 min (2,312 k-points) on 16 vCPUs (AMD EPYC).", "r²SCAN single point with band energies (4 atoms, 4,624 k-points, bands at 355 k-points, spin-polarised): 17 s on 16 vCPUs (AMD EPYC).", "Together these used 3.1 vCPU-hours."]}}